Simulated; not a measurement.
{"step": "HF* → F* + H*", "face": "CsCl-type RuSi(110)", "about": "Part of a network of reactions for the thermal atomic layer deposition of RuSi on itself. The slab was cut from the crystal at rev-vdW-DF2's lattice (a = 2.931 Å), and is 6.3 Å thick, with its lowest 50% of atoms held and Ru and Si outermost. In rev-vdW-DF2 it had the lowest surface energy of 8 endings of 5 low-index faces that aren't polar, each in its smallest cell, at chemical potentials midway between those of the film's equilibria with its two neighbouring solids. In rev-vdW-DF2's tests of this slab with Cl, CO and an adatom, a finer k-mesh than the energies' moved an energy of adsorption by up to 0.03 eV (1.5%), a wider cell (where the site was the same) by 0.02 eV (1.1%), and more held layers by 0.04 eV (2.2%), where the percentages are of those energies' mean size. The film is taken to be this form of the crystal, though it may grow in another, or be amorphous.", "method": "Plane-wave PAW DFT in our DFT code. rev-vdW-DF2 made the structures and vibrations, from starts that learned potentials proposed, and r²SCAN+rVV10, optB88-vdW and RPBE are single points on those structures. optB88-vdW is close kin to rev-vdW-DF2, so their agreement shows little, and RPBE has no dispersion, so it binds large fragments too weakly. A star marks what is adsorbed. Each fragment is alone in its cell on a clean face, where a film that grows is crowded and rough. Energies are electronic, with no zero-point energy unless they say so. The slab is Ru32Si32, with its lowest 32 atoms held, in a cell of 0.97 nm² by 22.5 Å, with a dipole correction. Its k-mesh is 2×2 shifted for structures and 3×3 for energies, which are extrapolated from a Gaussian smearing of 0.2 eV. Each energy had a search for lower electronic states. rev-vdW-DF2's also tested for a magnet, and the other methods have spin only where it found one. Wavenumbers are with the slab held still, so by the reduced mass the stretch of a bond to one of its atoms is too low, by up to about half where that atom is much the lighter. Reactants and products are each at their lowest found, and apart, from runs that aren't among those timed here. Free molecules and solids were relaxed in rev-vdW-DF2 too, in cells and meshes of their own, and each method has one cutoff for them and the slab. Atoms count as bonded within 1.22 times the sum of their covalent radii plus 0.1 Å, and hollows of different stacking aren't told apart.", "search": "The learned potential PET-MAD began 18 scans and 40 guesses with the bonds half made, and refined the lowest, which it also tried at 24 other places. Another learned potential climbed from 32 copies of the lowest tops. DFT tried 4 of the lowest paths, and a lower one may exist. Moves between sites and conformers are taken to be faster than the step. One calculator jumped between all these structures, which is the likely cause of any warning on its trajectory's energy.", "known_errors": ["Against 15 barriers of small molecules on Ru, Rh, Ir and NiAl, derived from measurements (three are those of functionals that match molecular beams, one of them RPBE), the mean absolute error was 0.41 eV (46% of the mean size) in rev-vdW-DF2, 0.50 (55%) in r²SCAN+rVV10, 0.35 (39%) in optB88-vdW and 0.16 (18%) in RPBE. On average rev-vdW-DF2 put the 7 from the gas 0.56 eV (77%) too low, the 5 splittings on the surface 0.29 eV (31%) too low and the 3 recombinations 0.28 eV (22%) too high. In rev-vdW-DF2, 29 differences between them of over 0.2 eV (0.87 on average) were 58% off, and 86% had the right sign. So rev-vdW-DF2 missed our pass mark (0.2 eV and 25%, with differences under 50% off and 85% right in sign). RPBE met it. Trends between faces are barely tested. No measured case had a halogen, a precursor or a large ligand, or was on Mo or a silicide.", "A random 162 steps were searched again on PET-MAD alone, about three times as hard and from another seed. In rev-vdW-DF2 its top was over 0.1 eV lower (about 14% of a typical barrier) in 24, and that much higher in 11. Only 10 of the lower ones were converged saddles that lead to the products, and those were at most 0.5 eV lower.", "As a test of the program alone, VASP made r²SCAN+rVV10 single points on the same structures for 1099 steps of smaller fragments without spin. Its barriers differed from our DFT code's by a mean 0.004 eV (0.6% of their mean size), and by at most 0.03."], "outcome": "The top is a saddle that was converged on DFT's forces, with a negative curvature along its mode. DFT relaxations from its two sides gave the structures before and after it. Those could stop at 0.05 eV/Å, so either may be a shelf and no true minimum.", "top_above_the_reactants_eV": {"rev-vdW-DF2": 0.57, "r²SCAN+rVV10": 0.66, "optB88-vdW": 0.56, "RPBE": 0.77, "range": "0.21 eV, 33% of their mean size (0.10 eV without RPBE)"}, "top_above_the_free_molecule_eV": {"rev-vdW-DF2": 0.39, "r²SCAN+rVV10": 0.46, "optB88-vdW": 0.35, "RPBE": 0.72, "range": "0.37 eV, 77% of their mean size (0.11 eV without RPBE)", "signs": "agree"}, "reaction_energy_eV": {"rev-vdW-DF2": -0.85, "r²SCAN+rVV10": -0.91, "optB88-vdW": -0.99, "RPBE": -0.67, "range": "0.32 eV, 37% of their mean size (0.14 eV without RPBE)", "signs": "agree"}, "rates": {"about": "By transition-state theory, at kT/h over the highest in free energy of the top and the two sides, with no tunnelling, diffusion or count of equivalent paths. Where two fragments meet, a constant is per site, and is to be multiplied by both coverages. The adsorbate's atoms vibrate harmonically on a rigid slab, with imaginary modes and those under 50 cm⁻¹ raised to that, which understates the entropy of what is loosely bound.", "°C": [200, 300, 400], "forward": {"rev-vdW-DF2_zero_point_change_to_the_top_eV": -0.12, "rev-vdW-DF2_prefactor_over_the_top_at_300_°C_per_s": "1.4e+11", "log10_rate_constant_per_s": {"rev-vdW-DF2": [6.3, 7.2, 7.7], "r²SCAN+rVV10": [5.4, 6.3, 7.0], "optB88-vdW": [6.5, 7.3, 7.8], "RPBE": [4.2, 5.4, 6.2], "range": [2.3, 1.9, 1.6], "range_without_RPBE": [1.1, 1.0, 0.8]}}, "backward": {"rev-vdW-DF2_zero_point_change_to_the_top_eV": -0.07, "rev-vdW-DF2_prefactor_over_the_top_at_300_°C_per_s": "5.5e+12", "log10_rate_constant_per_s": {"rev-vdW-DF2": [-1.7, 0.8, 2.6], "r²SCAN+rVV10": [-3.3, -0.5, 1.5], "optB88-vdW": [-3.1, -0.3, 1.7], "RPBE": [-1.9, 0.6, 2.5], "range": [1.6, 1.3, 1.1], "range_without_RPBE": [1.6, 1.3, 1.1]}}, "from_the_gas": {"about": "Of an ideal gas that is trapped at every collision, and then either leaves or takes this step, on 15 sites a nm².", "collisions_per_site_and_s_at_10_Pa": [18000.0, 16000.0, 15000.0], "log10_chance_per_collision": {"rev-vdW-DF2": [-5.4, -4.8, -4.3], "r²SCAN+rVV10": [-6.1, -5.4, -4.8], "optB88-vdW": [-5.0, -4.5, -4.1], "RPBE": [-8.9, -7.7, -6.8], "range": [3.9, 3.2, 2.7], "range_without_RPBE": [1.1, 0.9, 0.7]}}}, "in_rev-vdW-DF2": {"apart": {"HF*": "no bond to the slab", "F*": "F to 1 Si", "H*": "H to 1 Ru"}, "along_the_path": {"before": {"eV_against_the_top_on_the_structures_mesh": -0.6, "parting_F1–H2_Å": 0.95, "bonded": "no bond to the slab"}, "top": {"eV_against_the_top_on_the_structures_mesh": 0.0, "parting_F1–H2_Å": 1.19, "bonded": "F to 1 Si; H to 1 Ru"}, "after": {"eV_against_the_top_on_the_structures_mesh": -1.44, "parting_F1–H2_Å": 2.77, "bonded": "F to 1 Si; H to 1 Ru"}}, "at_the_top": {"bonds_to_the_slab_Å": {"F1–Si(s)": [1.97], "H2–Ru(s)": [1.98]}, "own_bonds_Å": {"F1–H2": 1.19}, "bader_charge_e": -0.39, "bader_charges_e": {"F1": -0.75, "H2": 0.36}, "work_function_eV": {"clean": 5.14, "with_it": 5.32}, "d_band_centre_of_the_bonded_atoms_when_clean_eV": -1.33, "largest_move_of_a_slab_atom_Å": 0.31, "wavenumbers_cm-1": "1017i 99 190 401 535 1072", "structure_Å": "F1 0.00 0.00 2.20; H2 0.33 -0.99 1.63; Si(s) -0.18 0.53 0.31; Ru(s) 0.68 -1.83 -0.13"}}, "notes": ["No barrier was sought between the gas and its adsorbed state."], "run_times": ["a search for a fragment's poses with the learned potential PET-MAD (66 atoms): 82 s on 16 vCPUs (AMD EPYC).", "a search for a step's saddles with the learned potential PET-MAD (66 atoms): 486 s on 16 vCPUs (Intel Xeon).", "rev-vdW-DF2 search for a saddle and its ends in our DFT code, with the learned potential PET-MAD choosing the steps, 2 runs (66 atoms): 319 to 1,053 s each on 16 vCPUs (AMD EPYC, Intel Xeon).", "rev-vdW-DF2 relaxation of a slab in our DFT code (64 atoms): 22 s on 16 vCPUs (AMD EPYC).", "rev-vdW-DF2 single point on a slab in our DFT code, with a search for lower electronic states, 3 runs (64 to 66 atoms): 13 to 177 s each on 16 vCPUs (AMD EPYC).", "r²SCAN+rVV10 single point on a slab in our DFT code, with a search for lower electronic states, 2 runs (64 to 66 atoms): 57 to 71 s each on 16 vCPUs (AMD EPYC).", "optB88-vdW single point on a slab in our DFT code, with a search for lower electronic states, 2 runs (64 to 66 atoms): 25 to 26 s each on 16 vCPUs (AMD EPYC).", "RPBE single point on a slab in our DFT code, with a search for lower electronic states, 2 runs (64 to 66 atoms): 15 to 24 s each on 16 vCPUs (AMD EPYC).", "searches for saddles and their ends with a learned potential, and not DFT (66 atoms): 4 s on one shared H100.", "rev-vdW-DF2 force constants of an adsorbate by finite differences in our DFT code (66 atoms): 99 s on 16 vCPUs (AMD EPYC)."]}